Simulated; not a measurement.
{"formula": "Sr2Cu3AuSn4", "space_group": "P-4m2", "property": "plasma frequency and Fermi velocity", "method": {"name": "r²SCAN", "program": "The DFT code and BoltzTraP2 26.3.1", "known_error": "In our tests on 28 metals, its plasma frequencies missed the measured ones by 13% in the median and were mostly too high, most of all in the magnets Fe and FeSn, at 1.7 and 2.6 times the measured."}, "notes": ["BoltzTraP2 interpolated the bands from 594 irreducible k-points. The sums over the Fermi surface are at 300 K, without spin–orbit coupling. The plasma frequency is Drude's, unscreened. All electrons are taken to have one mean free path λ, which isn't calculated. Correlations that make electrons heavier are left out.", "The remaining notes are on the crystal's structure and ground state.", "r²SCAN puts grey tin, the reference for Sn, about 0.1 eV per atom too far below white tin, the metal (against the real difference in Mehl et al., arXiv:2010.07168). So a metal's formation energy can be about 0.1 eV too high for each Sn atom, as our fit to measured intermetallics also finds, with a wide scatter. That changes its energy above the hull only where elemental Sn is a competing phase."], "values": {"plasma_frequency_eV": 5.45, "rms_fermi_velocity_1e5_m_per_s": 8.41, "resistivity_times_mean_free_path_1e-16_ohm_m2": 14.4, "lowest_plasma_frequency_eV": 4.53, "highest_plasma_frequency_eV": 5.85, "resistivity_times_mean_free_path_along_best_axis_1e-16_ohm_m2": 12.4, "resistivity_times_mean_free_path_along_worst_axis_1e-16_ohm_m2": 21.2}, "structure": {"cell": {"a": 4.579, "c": 10.873}, "sites": [["Sr", "2g", 0, 0.5, 0.2436], ["Cu", "1a", 0, 0, 0], ["Cu", "2g", 0, 0.5, 0.629], ["Au", "1b", 0.5, 0.5, 0], ["Sn", "1c", 0.5, 0.5, 0.5], ["Sn", "1d", 0, 0, 0.5], ["Sn", "2g", 0, 0.5, 0.8667]], "relaxed_in": "r²SCAN", "starting_structure": "a calculated one from the Alexandria database"}, "ground_state": {"method": "r²SCAN", "program": "dft", "energy_above_hull_meV_per_atom": 30, "magnetic_order": "none"}, "notes_on_the_results": {"notes": ["The plasma frequency is 5.85 eV in the ab plane and 4.53 along c, with a root mean square of 5.45. On their own k-mesh, these sums have 0.37 states per eV and atom at the Fermi level.", "The resistivity times λ is 12.4 × 10⁻¹⁶ Ω m² in the ab plane and 21.2 along c, with a harmonic mean of 14.4."]}, "run_times": {"this_property": ["r²SCAN single point with band energies (10 atoms, 196 k-points, bands at 40 k-points): 31 s on 4 vCPUs (AMD EPYC).", "r²SCAN single point with band energies, 6 runs (10 atoms, 196 k-points): from 15 s (bands at 105 k-points) to 41 s (bands at 320 k-points) on 16 vCPUs (AMD EPYC), summing to 3.1 min.", "BoltzTraP2, band interpolation and Boltzmann transport, 4 runs (10 atoms): from 6 s (5 bands, 40 irreducible k-points) to 10 s (5 bands, 594 irreducible k-points) on 4 vCPUs (AMD EPYC), summing to 29 s.", "Together these used 53 vCPU-minutes."]}}